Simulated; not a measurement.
{"formula": "Ti3Pd4Sb4", "space_group": "Pm", "property": "Mössbauer parameters", "of": {"nucleus": "121Sb"}, "method": {"name": "r²SCAN", "program": "dft", "known_error": "In our tests its isomer shifts missed 16 measured ones by 0.5 mm/s on average, and its quadrupole couplings missed 83 measured ones of various elements, three of them Sb's, by 10% in the median."}, "notes": ["The parameters are for atoms at rest. Velocities are for the γ ray of 37.13 keV. The coupling is eQVzz, for the ground level's tabulated quadrupole moment Q of −543 mb (Stone, IAEA, INDC(NDS)-0833, 2021). A site's number counts its element's sites in the structure's order.", "The hyperfine field rests on the calculated magnetic order, leaves out its orbital and dipolar parts, and isn't given as a value. At Sb in Pd₂MnSb it was 15% too large (Phys. Rev. C 13, OSTI 7362589).", "The isomer shift is against InSb, from the density at the nucleus by a straight line that is fitted to the measured shifts of 16 sites. In our tests that line put InSb itself at +0.47 mm/s, and not at zero. How well it ranks similar crystals hasn't been tested.", "Spin–orbit coupling is left out, which can move the gradients at and beside Sb. In our tests it moved some heavy elements' by next to nothing, and Bi's in Bi₂Se₃ by over half.", "The gradients are those of the magnetic state, whose order, uneven filling of the orbitals or slight distortion can give a site a gradient or an asymmetry that the structure's symmetry forbids.", "Where the asymmetry is near 1, the signs and Vzz's axis say little."], "caution": "The crystal's structure or ground state is in some doubt; see the notes after the results.", "values": {"sites": {"Sb1": {"isomer_shift_mm_per_s": 1.72, "quadrupole_coupling_mm_per_s": -2.46, "Vzz_1e21_V_per_m2": 5.61, "asymmetry": 0.41, "Vzz_axis": "along a (towards a neighbouring Pd)", "contact_hyperfine_field_T": null}, "Sb2": {"isomer_shift_mm_per_s": 0.87, "quadrupole_coupling_mm_per_s": 8.71, "Vzz_1e21_V_per_m2": -19.9, "asymmetry": 0.67, "Vzz_axis": "towards a neighbouring Ti", "contact_hyperfine_field_T": null}, "Sb3": {"isomer_shift_mm_per_s": 1.53, "quadrupole_coupling_mm_per_s": -4.84, "Vzz_1e21_V_per_m2": 11.0, "asymmetry": 0.85, "Vzz_axis": "towards a neighbouring Pd", "contact_hyperfine_field_T": null}, "Sb4": {"isomer_shift_mm_per_s": 2.42, "quadrupole_coupling_mm_per_s": -2.76, "Vzz_1e21_V_per_m2": 6.29, "asymmetry": 0.25, "Vzz_axis": "at 47° to its shortest bond (to Pd)", "contact_hyperfine_field_T": null}}, "mean_isomer_shift_mm_per_s": 1.63}, "structure": {"cell": {"a": 6.597, "b": 4.119, "c": 7.875, "beta": 90.61}, "sites": [["Ti", "1a", 0, 0, 0], ["Ti", "1a", 0.4866, 0, 0.0949], ["Ti", "1b", 0.5748, 0.5, 0.4999], ["Pd", "1a", 0.4141, 0, 0.7353], ["Pd", "1a", 0.8888, 0, 0.3611], ["Pd", "1b", 0.1835, 0.5, 0.2286], ["Pd", "1b", 0.6659, 0.5, 0.8588], ["Sb", "1a", 0.2947, 0, 0.4164], ["Sb", "1a", 0.8232, 0, 0.6844], ["Sb", "1b", 0.2547, 0.5, 0.8986], ["Sb", "1b", 0.7687, 0.5, 0.1798]], "relaxed_in": "r²SCAN", "starting_structure": "a calculated one from the Open Quantum Materials Database"}, "ground_state": {"method": "r²SCAN", "program": "dft", "energy_above_hull_meV_per_atom": 98, "magnetic_order": "antiferromagnetic", "kind_of_order_is_decided_in_this_method": false}, "notes_on_the_results": {"notes": ["At Sb1 the calculation gives a contact hyperfine field of size 0.7 T.", "At Sb2 the calculation gives a contact hyperfine field of size 2.7 T.", "At Sb3 the calculation gives a contact hyperfine field of zero.", "At Sb4 the calculation gives a contact hyperfine field of zero.", "By Löwdin's projections, Sb2's valence shell holds 1.61 s and 3.62 p electrons, of which the p orbital along the axis of Vzz holds 1.31 electrons, and the two across it 1.15 each on average; Sb3's valence shell holds 1.57 s and 3.68 p electrons, of which the p orbital along the axis of Vzz holds 1.17 electrons, and the two across it 1.25 each on average; Sb4's valence shell holds 1.53 s and 3.81 p electrons, of which the p orbital along the axis of Vzz holds 1.24 electrons, and the two across it 1.29 each on average. These counts move charge from anions to cations, so they compare only between sites with like neighbours, and to about 0.03 electron. In our tests an imbalance of under 0.2 electron followed the gradient poorly. In a few test crystals an s electron was worth about −19 mm/s of shift, and a p electron +1.", "The remaining notes are on the crystal's structure and ground state.", "The crystal lies 98 meV per atom above another structure of this formula, one from OQMD in space group I-42m.", "The magnetic order is undecided, since the lowest states are too close to rank with confidence. Only some starts reach its moments, and DFT often gives such a metal moments that the real one lacks, so this one's may not be real."]}, "run_times": {"this_property": ["r²SCAN single point with electric field gradients, 2 runs (22 atoms, spin-polarised): 7.6 min (210 k-points) and 14 min (448 k-points) on 16 vCPUs (AMD EPYC).", "r²SCAN single point (22 atoms, 210 k-points, spin-polarised): 8.3 min on 16 vCPUs (AMD EPYC).", "Together these used 8.0 vCPU-hours."]}}